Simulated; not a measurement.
{"formula": "Ba6NiRh", "space_group": "R-3", "property": "Bader charges", "method": {"name": "r²SCAN, with Bader's analysis of the density", "program": "our DFT code", "known_error": "In our tests on over 100 crystals, our DFT code's and VASP's mean charges of an element differed by 0.01 e in the median, and by about 0.3 e at most, in perchlorates, where our DFT code's match a calculation with all the electrons."}, "notes": ["A Bader charge is not an oxidation state: in a salt it's usually smaller, and in an alloy it also counts how the atoms share the space.", "Our own script averages the atoms' charges, and gives any maximum of the density on a bond between two like atoms of a non-metal or metalloid to those atoms.", "The remaining notes are on the crystal's structure and ground state.", "r²SCAN can give a metal moments that are too large, or that the real one lacks, and can choose the wrong order."], "caution": "Some of these results are doubtful; see the notes after them.", "structure": {"cell": {"a": 7.709, "c": 22.139}, "sites": [["Ba", "18f", 0.0032, 0.3511, 0.2491], ["Ni", "3a", 0, 0, 0], ["Rh", "3b", 0, 0, 0.5]], "relaxed_in": "r²SCAN", "starting_structure": "a calculated one from the Alexandria database"}, "values": {"mean_charges_e": null}, "ground_state": {"method": "r²SCAN", "program": "our DFT code", "energy_above_hull_meV_per_atom": 69, "magnetic_order": "ferromagnetic", "kind_of_order_is_decided_in_this_method": false}, "notes_on_the_results": {"notes": ["A run for this analysis departs from the ground state's: a moment differs by 1.05 μB. So one of the two isn't converged, or they are in different states. For that reason its figures, which follow, don't count as the crystal's values.", "Bader charges, in e, as each element's mean: Ba +0.65, Ni −1.83 and Rh −2.10.", "The atoms' regions have mean volumes, in Å³, of: Ba 47.2, Ni 47.5 and Rh 49.0.", "The remaining notes are on the crystal's structure and ground state.", "The magnetic order is undecided, since the lowest states are too close to rank with confidence."]}, "run_times": {"this_property": ["Our DFT code, r²SCAN single point with Bader charges, 2 runs (8 atoms, 245 k-points, spin-polarised): 65 s to 2.6 min each on 16 vCPUs (Intel Xeon)."]}}